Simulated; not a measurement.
{"material": "amorphous SiO₂/largely crystalline HfO₂ with an oxide layer of 75% Y and 25% Nb", "family": "dipole layers between amorphous silica and largely crystalline hafnia", "design": {"dopant": "Nb", "codopant": "Y", "share": 75}, "added_cations_1e14_per_cm2": {"Nb": 1.81, "Y": 5.44}, "method": "Learned potentials made this structure. NEP89 quenched the two films, and PET-MAD relaxed them, and then, with every mass set to 25 u, melted the middle of the stack at 5000 K, held it at 3200 K for 4.5 ps, cooled it to 1400 K in 9 ps and then to 100 K, and relaxed it. r²SCAN at 500 eV (PAW, Γ point, dipole correction) then relaxed it for up to 12 steps, towards 0.12 eV/Å. Atoms tagged 0 stayed where the potentials put them, and those tagged 2 moved as one body. The undoped stacks' and crystalline oxides' values were calculated beforehand in the DFT code, with the same PAW files. A threshold shift is the vacuum step of a blank, which is the same stack with a layer of HfO₂, less this stack's.", "check_against_measurements": "This method missed its check: for six elements, differences between mean shifts were 0.32 V off, where 0.25 was allowed and predicting no change gives 0.44. That supports a large change's direction, and not its size. The other quantities are unchecked. No measured shift was compared for Nb. Measured with Y alone, in other stacks: −0.14 V for 0.1 nm of its oxide, and −0.22 V for 0.7 nm (Zheng et al., IEEE Transactions on Electron Devices, 2022).", "limits": "There is no silicon channel, gate metal or fixed charge, and the layer was put at the interface by hand. The potentials have no explicit long-range electrostatics. PET-MAD's energies favour large dipoles more than r²SCAN's do, so it probably exaggerates differences between layers. The slab's free faces can set its gap. The melt's height is fixed by an assumed volume for each oxide, which the added thickness mostly repeats.", "note": "This is one small glass. Its step scatters from glass to glass by 0.6 to 1.2 V, depending on the layer, so only the mean of many is a prediction. A state's shares are as the DFT code divides it among the atoms, and another division would give other shares.", "zero_of_the_shifts": "The blank only adds HfO₂ to HfO₂, which should shift nothing, yet its vacuum step lies 0.26 ± 0.05 V from that of the stack with no layer, for an unknown cause. So the zero of these shifts is unsure by about that much, and those from the blank were mostly more negative than the measured ones.", "threshold_shift_of_all_cells_V": {"mean": -0.374, "standard_error": 0.071, "cells": 128, "mean_from_the_stack_with_no_layer": -0.109}, "r2SCAN": {"vacuum_step_hafnia_less_silica_eV": -0.975, "slab_gap_eV": 3.388, "highest_filled_state_shares": {"O": 0.94, "Si": 0.0, "Hf": 0.04, "Y": 0.02, "Nb": 0.0}, "lowest_empty_state_shares": {"O": 0.32, "Si": 0.01, "Hf": 0.03, "Y": 0.03, "Nb": 0.62}, "threshold_shift_V": -0.127, "largest_force_left_eV_per_angstrom": 0.056, "dopants": {"Nb": {"effective_coordination_number": 4.83, "oxygen_bond_angstrom": 1.949, "share_of_its_oxygens_on_Si": 0.18, "share_of_its_oxygens_on_Hf": 0.55}, "Y": {"effective_coordination_number": 5.38, "oxygen_bond_angstrom": 2.254, "share_of_its_oxygens_on_Si": 0.31, "share_of_its_oxygens_on_Hf": 0.62}}, "Si_O_Si_bridges": 44, "oxygens_on_one_Si": 8, "O_O_bonds": 0}, "structure_from_the_learned_potentials": {"cell_angstrom": [10.5, 10.5, 29.0], "elements": "O Si O Si O O Si Si O Si O Si O O O O Si O O O O Si Si O O O Si O O O O O Si O O O O Si O O O O Si O O Si Si Si O O O Si O O Si O O O O O O Si Si O O O O O Si Si Si Si O O O O O Hf O Hf O Hf O O O O Hf O O O Hf O O O Hf Hf O O O O O Hf O O O Hf O O O O O Hf Hf Hf Hf Hf Hf O O Hf O O O O Hf Hf O Hf O O Hf O Hf O O O O Hf Hf Hf O O O O O Y O O O O O O Y Y O Nb Y O Y O O O O Nb Y O", "tags": "1100011110000011101010000110011010101000100101000000110010011111111111001212111211112212122112111112212212221221121221222122121222221111221212111111111111111111111111", "positions_angstrom": [[2.0, 9.826, 12.639], [6.554, 3.153, 10.773], [5.775, 4.204, 5.49], [0.482, 7.724, 6.134], [7.397, 4.171, 7.5], [2.789, 3.749, 9.978], [7.347, 0.404, 11.538], [2.013, 8.214, 12.28], [7.822, 8.15, 12.732], [7.151, 4.893, 6.053], [1.87, 5.605, 8.369], [2.647, 4.184, 8.379], [4.549, 8.046, 6.391], [10.038, 4.964, 7.365], [6.624, 2.294, 9.444], [5.64, 8.886, 15.431], [5.192, 6.878, 9.878], [0.224, 9.252, 5.589], [7.96, 7.829, 9.876], [6.677, 8.81, 7.504], [6.742, 1.948, 11.854], [1.114, 0.074, 6.042], [10.056, 5.0, 5.734], [2.691, 8.866, 8.295], [0.391, 0.531, 7.41], [5.183, 3.84, 11.134], [3.753, 4.553, 11.037], [0.072, 7.45, 7.709], [1.223, 1.496, 5.261], [10.134, 5.534, 9.803], [1.033, 1.452, 11.598], [8.544, 4.627, 5.229], [3.202, 9.008, 9.791], [0.797, 4.043, 5.253], [6.515, 10.179, 12.744], [3.434, 2.932, 5.545], [7.109, 10.206, 10.061], [5.918, 7.465, 7.022], [4.088, 4.281, 7.644], [10.306, 6.548, 5.251], [5.383, 5.897, 14.598], [8.363, 1.619, 7.595], [0.286, 5.98, 8.39], [9.84, 3.384, 11.406], [2.669, 10.062, 6.095], [7.721, 7.214, 11.416], [9.507, 0.617, 8.217], [7.537, 9.067, 8.85], [5.611, 6.534, 8.315], [2.092, 7.518, 6.082], [8.942, 9.605, 8.322], [4.738, 3.371, 6.448], [8.948, 0.732, 11.85], [9.881, 1.396, 9.584], [7.131, 2.637, 7.985], [1.788, 3.089, 7.507], [7.678, 4.261, 10.437], [5.706, 2.26, 7.218], [6.842, 6.506, 6.086], [6.214, 6.642, 11.123], [4.735, 8.454, 9.88], [10.04, 1.759, 11.136], [4.194, 4.833, 14.101], [3.312, 4.857, 12.592], [3.0, 5.394, 15.075], [2.309, 8.021, 10.719], [9.274, 2.192, 17.437], [2.957, 0.011, 10.303], [2.427, 0.651, 11.721], [9.156, 4.763, 10.846], [1.808, 2.898, 5.869], [3.081, 8.616, 6.729], [5.537, 5.305, 20.113], [1.966, 8.919, 23.767], [3.712, 7.801, 17.667], [5.466, 8.917, 23.762], [2.062, 5.204, 20.114], [7.195, 1.109, 19.655], [8.896, 0.192, 20.078], [3.717, 2.52, 23.329], [6.141, 3.39, 16.623], [3.511, 1.07, 19.663], [4.118, 2.641, 18.577], [1.901, 2.433, 19.768], [3.719, 3.989, 21.938], [7.218, 3.988, 21.947], [3.831, 6.664, 19.546], [1.975, 6.476, 23.711], [3.596, 10.399, 18.03], [0.216, 3.992, 21.95], [7.216, 2.515, 23.333], [2.158, 9.236, 15.938], [5.425, 0.197, 20.064], [8.966, 6.475, 23.718], [2.0, 9.01, 18.151], [0.395, 6.364, 19.531], [8.928, 5.576, 16.764], [0.13, 7.821, 18.131], [2.08, 7.67, 19.712], [1.97, 3.668, 23.758], [7.22, 1.263, 21.747], [7.544, 1.93, 16.39], [3.725, 6.517, 21.752], [0.209, 1.266, 21.752], [4.946, 3.45, 14.136], [5.469, 5.106, 22.235], [0.214, 9.238, 21.953], [7.219, 6.516, 21.756], [6.507, 5.718, 17.718], [3.715, 9.237, 21.946], [8.964, 3.667, 23.766], [2.315, 3.86, 18.467], [10.103, 3.872, 16.465], [3.718, 7.768, 23.339], [5.582, 4.002, 18.457], [0.216, 7.771, 23.346], [8.966, 5.108, 22.242], [1.907, 10.332, 20.034], [5.468, 1.224, 23.699], [7.216, 7.768, 23.343], [3.715, 1.262, 21.747], [7.07, 0.633, 14.968], [7.218, 9.235, 21.948], [5.468, 6.473, 23.712], [7.162, 6.669, 19.477], [0.215, 2.52, 23.337], [7.734, 8.058, 18.143], [5.467, 10.351, 22.23], [0.218, 6.518, 21.761], [8.964, 8.919, 23.771], [1.965, 10.355, 22.235], [5.464, 3.665, 23.759], [9.176, 7.553, 16.614], [8.906, 9.308, 15.315], [0.867, 0.889, 14.784], [8.977, 5.812, 19.994], [1.965, 1.228, 23.703], [8.965, 10.355, 22.236], [7.063, 5.22, 15.794], [1.969, 5.108, 22.236], [8.262, 3.6, 15.358], [8.962, 1.224, 23.71], [3.943, 5.952, 10.25], [5.486, 7.86, 19.644], [0.582, 4.893, 18.069], [1.151, 5.844, 13.929], [0.872, 0.117, 17.618], [3.72, 1.062, 15.424], [6.846, 0.551, 17.756], [1.562, 2.698, 16.94], [8.764, 6.001, 11.831], [0.264, 7.251, 15.377], [0.454, 9.245, 14.422], [3.8, 7.548, 15.415], [7.072, 2.996, 19.302], [2.052, 0.924, 16.126], [5.139, 1.407, 13.787], [3.811, 5.175, 18.147], [5.585, 9.231, 17.892], [0.546, 7.712, 12.688], [2.967, 7.545, 13.388], [0.348, 4.143, 14.747], [7.593, 7.189, 15.266], [7.23, 9.089, 14.398], [0.144, 1.223, 19.305], [3.588, 1.468, 12.363]]}, "structure_after_r2SCAN": {"cell_angstrom": [10.5, 10.5, 29.0], "elements": "O Si O Si O O Si Si O Si O Si O O O O Si O O O O Si Si O O O Si O O O O O Si O O O O Si O O O O Si O O Si Si Si O O O Si O O Si O O O O O O Si Si O O O O O Si Si Si Si O O O O O Hf O Hf O Hf O O O O Hf O O O Hf O O O Hf Hf O O O O O Hf O O O Hf O O O O O Hf Hf Hf Hf Hf Hf O O Hf O O O O Hf Hf O Hf O O Hf O Hf O O O O Hf Hf Hf O O O O O Y O O O O O O Y Y O Nb Y O Y O O O O Nb Y O", "tags": "1100011110000011101010000110011010101000100101000000110010011111111111001212111211112212122112111112212212221221121221222122121222221111221212111111111111111111111111", "positions_angstrom": [[1.994, 9.81, 12.582], [6.529, 3.138, 10.767], [5.775, 4.204, 5.49], [0.482, 7.724, 6.134], [7.397, 4.171, 7.5], [2.768, 3.719, 9.953], [7.28, 0.377, 11.514], [1.943, 8.212, 12.194], [7.85, 8.209, 12.637], [7.151, 4.893, 6.053], [1.87, 5.605, 8.369], [2.647, 4.184, 8.379], [4.549, 8.046, 6.391], [10.038, 4.964, 7.365], [6.628, 2.281, 9.439], [5.482, 8.869, 15.292], [5.182, 6.87, 9.878], [0.224, 9.252, 5.589], [7.968, 7.808, 9.836], [6.677, 8.81, 7.504], [6.707, 1.932, 11.843], [1.114, 0.074, 6.042], [10.056, 5.0, 5.734], [2.691, 8.866, 8.295], [0.391, 0.531, 7.41], [5.157, 3.827, 11.115], [3.724, 4.526, 11.002], [0.072, 7.45, 7.709], [1.223, 1.496, 5.261], [10.126, 5.506, 9.796], [0.975, 1.415, 11.579], [8.544, 4.627, 5.229], [3.196, 9.007, 9.784], [0.797, 4.043, 5.253], [6.362, 10.122, 12.632], [3.434, 2.932, 5.545], [7.078, 10.198, 10.025], [5.918, 7.465, 7.022], [4.088, 4.281, 7.644], [10.306, 6.548, 5.251], [5.215, 5.882, 14.485], [8.363, 1.619, 7.595], [0.286, 5.98, 8.39], [9.791, 3.357, 11.397], [2.669, 10.062, 6.095], [7.732, 7.213, 11.377], [9.507, 0.617, 8.217], [7.537, 9.067, 8.85], [5.611, 6.534, 8.315], [2.092, 7.518, 6.082], [8.942, 9.605, 8.322], [4.738, 3.371, 6.448], [8.884, 0.692, 11.841], [9.849, 1.388, 9.587], [7.131, 2.637, 7.985], [1.788, 3.089, 7.507], [7.644, 4.258, 10.432], [5.706, 2.26, 7.218], [6.842, 6.506, 6.086], [6.22, 6.643, 11.112], [4.722, 8.444, 9.896], [9.982, 1.729, 11.144], [4.041, 4.799, 14.023], [3.204, 4.812, 12.518], [2.83, 5.354, 14.973], [2.26, 8.013, 10.645], [9.147, 2.154, 17.283], [2.942, 0.015, 10.265], [2.385, 0.646, 11.674], [9.13, 4.74, 10.831], [1.808, 2.898, 5.869], [3.081, 8.616, 6.729], [5.359, 5.228, 19.907], [1.783, 8.846, 23.554], [3.54, 7.768, 17.526], [5.283, 8.844, 23.55], [1.887, 5.128, 19.902], [7.013, 1.052, 19.459], [8.71, 0.13, 19.87], [3.534, 2.446, 23.116], [6.017, 3.311, 16.448], [3.323, 1.018, 19.454], [3.954, 2.591, 18.396], [1.72, 2.369, 19.544], [3.536, 3.916, 21.725], [7.035, 3.914, 21.734], [3.651, 6.598, 19.352], [1.792, 6.403, 23.499], [3.391, 10.372, 17.812], [0.033, 3.919, 21.738], [7.032, 2.442, 23.121], [1.994, 9.178, 15.767], [5.241, 0.122, 19.839], [8.782, 6.402, 23.506], [1.803, 8.95, 17.984], [0.219, 6.291, 19.328], [8.757, 5.509, 16.555], [-0.047, 7.758, 17.948], [1.895, 7.597, 19.529], [1.787, 3.594, 23.546], [7.037, 1.189, 21.535], [7.438, 1.877, 16.245], [3.541, 6.444, 21.54], [0.026, 1.193, 21.54], [4.837, 3.439, 14.064], [5.286, 5.033, 22.022], [0.031, 9.164, 21.74], [7.036, 6.442, 21.544], [6.342, 5.652, 17.517], [3.532, 9.164, 21.734], [8.781, 3.593, 23.554], [2.151, 3.806, 18.255], [9.959, 3.823, 16.259], [3.534, 7.695, 23.127], [5.413, 3.941, 18.252], [0.033, 7.697, 23.134], [8.783, 5.034, 22.03], [1.728, 10.264, 19.825], [5.284, 1.15, 23.486], [7.033, 7.694, 23.13], [3.532, 1.189, 21.534], [6.991, 0.582, 14.815], [7.035, 9.161, 21.736], [5.285, 6.4, 23.5], [6.987, 6.596, 19.28], [0.032, 2.446, 23.124], [7.563, 7.991, 17.968], [5.284, 10.278, 22.017], [0.035, 6.445, 21.548], [8.781, 8.845, 23.558], [1.782, 10.281, 22.023], [5.281, 3.592, 23.547], [9.005, 7.495, 16.451], [8.756, 9.269, 15.247], [0.727, 0.849, 14.619], [8.802, 5.734, 19.779], [1.781, 1.154, 23.491], [8.782, 10.282, 22.024], [6.914, 5.138, 15.606], [1.786, 5.035, 22.024], [8.125, 3.516, 15.158], [8.779, 1.151, 23.497], [3.939, 5.93, 10.233], [5.313, 7.782, 19.471], [0.429, 4.856, 17.842], [1.004, 5.829, 13.771], [0.68, 0.056, 17.419], [3.586, 1.008, 15.277], [6.689, 0.486, 17.562], [1.404, 2.65, 16.725], [8.756, 5.987, 11.816], [0.094, 7.217, 15.202], [0.27, 9.217, 14.275], [3.647, 7.503, 15.303], [6.907, 2.933, 19.099], [1.908, 0.86, 15.966], [5.039, 1.384, 13.719], [3.648, 5.122, 17.935], [5.404, 9.193, 17.761], [0.452, 7.746, 12.546], [2.869, 7.475, 13.269], [0.194, 4.12, 14.543], [7.429, 7.145, 15.085], [7.093, 9.053, 14.307], [-0.045, 1.166, 19.1], [3.525, 1.521, 12.278]]}, "run_times": ["melt and quench of 2 cells with the learned potential PET-MAD, 64 runs (166 atoms): 2,129 to 5,341 s each on 4 vCPUs (AMD EPYC, Intel Xeon).", "r²SCAN relaxation, 128 runs (166 atoms): 112 to 781 s each on 16 vCPUs (AMD EPYC, Intel Xeon).", "HSE06 single point, 4 runs (166 atoms): 390 to 720 s each on 16 vCPUs (AMD EPYC, Intel Xeon)."]}